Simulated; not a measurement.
{"formula": "Y4GaSb", "space_group": "C2/c", "property": "plasma frequency and Fermi velocity", "method": {"name": "r²SCAN", "program": "The DFT code and BoltzTraP2 26.3.1", "known_error": "In our tests on 28 metals, its plasma frequencies missed the measured ones by 13% in the median and were mostly too high, most of all in the magnets Fe and FeSn, at 1.7 and 2.6 times the measured."}, "notes": ["BoltzTraP2 interpolated the bands from 1349 irreducible k-points. The sums over the Fermi surface are at 300 K, without spin–orbit coupling. The plasma frequency is Drude's, unscreened. All electrons are taken to have one mean free path λ, which isn't calculated. Correlations that make electrons heavier are left out.", "These are the figures of the magnetic order that is given, and can change much with that order.", "The remaining notes are on the crystal's structure and ground state.", "r²SCAN can give a metal moments that are too large, or that the real one lacks, and can choose the wrong order."], "structure": {"cell": {"a": 9.088, "b": 13.577, "c": 6.38, "beta": 119.56}, "sites": [["Y", "8f", 0.1162, 0.1809, 0.0844], ["Y", "8f", 0.2057, 0.4279, 0.2962], ["Ga", "4e", 0, 1.0002, 0.25], ["Sb", "4e", 0, 0.6238, 0.25]], "relaxed_in": "r²SCAN", "starting_structure": "a calculated one from the Alexandria database"}, "values": {"plasma_frequency_eV": 1.9, "rms_fermi_velocity_1e5_m_per_s": 2.48, "resistivity_times_mean_free_path_1e-16_ohm_m2": 37.8, "lowest_plasma_frequency_eV": 1.32, "highest_plasma_frequency_eV": 2.41, "resistivity_times_mean_free_path_along_best_axis_1e-16_ohm_m2": 28.5, "resistivity_times_mean_free_path_along_worst_axis_1e-16_ohm_m2": 57.9, "spin_polarisation_of_current_percent": 9}, "ground_state": {"method": "r²SCAN", "program": "dft", "energy_above_hull_meV_per_atom": 88, "magnetic_order": "ferromagnetic"}, "notes_on_the_results": {"notes": ["The plasma frequency is 2.41 eV at 10° from c, 1.81 at 10° from the normal to the bc plane and 1.32 along b, with a root mean square of 1.90.", "The resistivity times λ is 28.5 × 10⁻¹⁶ Ω m² at 20° from c, 37.1 at 20° from the normal to the bc plane and 57.9 along b, with a harmonic mean of 37.8.", "The mean plasma frequency is 1.40 eV for the majority spin and 1.28 eV for the minority spin, which add in squares. In these sums the two spins have 0.40 and 0.24 states per eV and atom, with root-mean-square velocities of 2.33 and 2.71 × 10⁵ m/s. With one relaxation time, the current's spin polarisation is 9%, in favour of the majority spin."]}, "run_times": {"this_property": ["r²SCAN single point with band energies, 8 runs (12 atoms, 288 k-points, spin-polarised): from 36 s (bands at 185 k-points) to 3.0 min (bands at 675 k-points) on 16 vCPUs, summing to 16 min.", "BoltzTraP2, band interpolation and Boltzmann transport, 4 runs (12 atoms, 16 bands): from 5 s (74 irreducible k-points) to 14 s (1,349 irreducible k-points) on 4 vCPUs (Intel Xeon), summing to 32 s.", "Together these used 4.2 vCPU-hours."]}}